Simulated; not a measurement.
{"formula": "C18H20N4O8", "space_group": "P-1", "property": "band gap", "method": {"name": "HSE06, without phonons or spin–orbit coupling, but for the values that name the coupling", "program": "dft", "known_error": ""}, "notes": ["HSE06's band edges were sought on its k-mesh, at points where the ground state's bands lie at or near their edges, and where its own levels pointed to a narrower gap. So a place that symmetry doesn't fix is usually taken from those bands, and is only rough.", "Coordinates of k are in the reciprocal axes of the conventional cell."], "caution": "The crystal's structure or ground state is in some doubt; see the notes after the results.", "values": {"band_gap_eV": 3.2, "gap_type": "indirect, but nearly direct", "valence_top_at": "zone-boundary point k = (0.5, 0, 0)", "conduction_bottom_at": "near k = (0.17, 0.3, 0.08)", "least_direct_gap_eV": 3.23, "least_direct_gap_at": "near k = (0.37, 0.12, 0.06)", "band_gap_with_spin_orbit_eV": 3.2}, "structure": {"cell": {"a": 6.817, "b": 7.168, "c": 9.855, "alpha": 92.35, "beta": 92.33, "gamma": 112.33}, "sites": [["C", "2i", -0.0239, 0.2596, 0.0071], ["C", "2i", 0.0683, 0.1153, 0.7601], ["C", "2i", 0.1354, 0.8893, 0.221], ["C", "2i", 0.1149, 0.6307, 0.6092], ["C", "2i", 0.1794, 0.8153, 0.0977], ["C", "2i", 0.203, 0.5006, 0.5275], ["C", "2i", 0.1771, 0.2619, 0.9858], ["C", "2i", 0.2268, 0.1926, 0.8633], ["C", "2i", 0.3084, 0.9608, 0.3315], ["H", "2i", -0.0574, 0.3136, 0.1039], ["H", "2i", 0.0334, 0.5485, 0.6953], ["H", "2i", 0.1058, 0.0622, 0.6638], ["H", "2i", 0.1889, 0.1561, 0.4231], ["H", "2i", 0.2414, 0.7729, 0.6465], ["H", "2i", 0.3368, 0.8185, 0.0836], ["H", "2i", 0.2899, 0.5816, 0.443], ["H", "2i", 0.3087, 0.4556, 0.5929], ["H", "2i", 0.385, 0.1995, 0.8467], ["H", "2i", 0.402, 0.122, 0.5115], ["O", "2i", 0.0332, 0.3193, 0.4739], ["O", "2i", 0.2993, 0.4144, 0.2004], ["O", "2i", 0.4505, 0.8919, 0.3317], ["O", "2i", 0.4899, 0.6822, 0.9159], ["N", "2i", 0.3016, 0.0954, 0.4265], ["N", "2i", 0.3401, 0.3372, 0.0977]], "relaxed_in": "r²SCAN+rVV10", "starting_structure": "a measured one from the Crystallography Open Database"}, "ground_state": {"method": "r²SCAN+rVV10", "program": "dft", "energy_above_hull_meV_per_atom": 334, "band_gap_eV": 2.02, "magnetic_order": "none"}, "notes_on_the_results": {"notes": ["Spin–orbit coupling doesn't change the gap in r²SCAN on this structure, and so is taken not to change HSE06's.", "The remaining notes are on the crystal's structure and ground state.", "The crystal's relaxation moved far from the starting structure.", "Its volume ends 6% smaller than in the measured structure from which it began. The calculation leaves out thermal and zero-point expansion."]}, "run_times": {"this_property": ["HSE06 single point with band energies (50 atoms, 24 k-points, bands at 6 k-points): 25 s on 32 vCPUs (AMD EPYC).", "r²SCAN single point, 2 runs (50 atoms): 6 s (24 k-points) and 18 s (100 k-points) on 16 vCPUs (AMD EPYC).", "r²SCAN single point with band energies, 3 runs (50 atoms, 24 k-points): from 9 s (bands at 15 k-points) to 18 s (bands at 91 k-points) on 16 vCPUs (AMD EPYC), summing to 41 s.", "r²SCAN+SOC single point with band energies (50 atoms, 24 k-points, with a search for the band edges over many further k-points): 21 s on 16 vCPUs (AMD EPYC).", "Together these used 36 vCPU-minutes.", "Of these, the runs added for a study of the band edges with spin–orbit coupling (methods run: r²SCAN, r²SCAN+SOC) used 23 vCPU-minutes.", "A calculation may also rest on runs that weren't added for it."]}}